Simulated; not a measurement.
{"what": "The least recoil energy that knocks Si off a surface, as in sputtering and in the ion step of plasma atomic layer etching", "surface": "bare Si₀.₅Ge₀.₅(100), with buckled dimers (p(2×2))", "kick": "It's given to the Si atom, along the outward normal.", "series": "Other records change the material, its ending, the modifier, its coverage, the kicked atoms or the angle.", "method": "Born–Oppenheimer molecular dynamics in plane-wave PAW DFT, with r²SCAN in VASP, a cutoff of 400 eV and no dipole correction. It has a shifted 2×2 mesh, Gaussian smearing of 0.08 eV, whose free energy it follows, and the PAW files Ge, H and Si.", "search": "The kicked atoms are given one common velocity, and the rest start still, at 0 K. Velocity Verlet moves them on VASP's forces, with no thermostat and a time step that keeps each move under about 0.1 Å. As bonds stretch, the electrons are solved again from spin-polarised starts, and a lower state is taken. A trial near the threshold then goes back to about where that state became the lower. The energy that it still gains is added to the outward motion of the kicked atoms and their ligands. A trial ends once the leading atom has turned back, or has come clear, with whatever it carries, by 2.5 Å more than the covalent radii's sum and at least 4 Å, or by 0.8 Å less once it's over the whole slab and pulled by under 0.2 eV/Å. One that does neither in 1.6 ps or 700 steps, or that nears the slab's next image, counts as not leaving. One that is clear counts as leaving if it has energy to spare. That is its kinetic energy along the normal, less the binding that remains and the numerical drift of the total energy, of which a hot molecule, or one with atoms that weren't kicked, is charged only its rise's share. The binding comes from the slab and the fragment calculated apart, each neutral and as it stands. Kicks are tried until one that takes it off and one that doesn't lie within 6%. That assumes that a stronger kick never does less, which can fail where the atom runs into others or can take them with it. Where that seemed likely, a weaker kick was tried too.", "limits": "This is one site and one direction, and counts only the first flight. What leaves is taken to be neutral, and the electrons stay in their lowest state that was found. Their total spin is free to change, which a real flight may be too quick for, and would then cost more. There are no vibrations, which would spread the threshold, and no spin–orbit coupling, which would lower it for a heavy open-shell atom. It isn't the ion energy at which sputtering begins, since an ion passes on only part of its energy, and that has to be turned outwards.", "check_against_measurements": "Three thresholds in r²SCAN were checked against electron-beam damage. A threshold's largest part is the energy to free an atom, which was checked by 24 elements' cohesive energies, without zero-point or spin–orbit terms. In r²SCAN those are a mean of 0.36 eV (6%) off, and the differences between elements 0.51 eV (25%), of which 94% have the right sign. The three thresholds meet the marks that were set beforehand, and those differences miss theirs, of 20%. Neither check has a surface of this sort, so it's unchecked.", "slab": "Ge₂₈H₁₆Si₂₈, over 122 Å². The slab was cut from the bulk crystal, with 7 atomic layers and an H-capped back. The lowest 2 layers and their H are held. The alloy is one random arrangement, with each layer half Ge and every dimer Si–Ge, whereas Ge gathers at a real face. Its lattice is r²SCAN+rVV10's, from our DFT code. Its free atoms were relaxed in r²SCAN in VASP, to a largest force of 0.04 eV/Å.", "threshold_in_r²SCAN": {"eV": 6.54, "between_eV": [6.368, 6.718], "found": "as the middle of those two kicks, to within 2.7%", "the_Si_leaves_just_above_it_as": "Si", "ratio_to_the_frozen_removal_energy": 1.08}, "the_kicked_atoms": {"about": "In r²SCAN, before the kick. Bonds are judged by distance, up to 1.25 times the covalent radii's sum, but none is counted between a compound's cations, and only one for an H on a non-metal. Bader's charges scatter by about 0.1 e between like atoms, and divide a bond between the host's own atoms unreliably.", "kicked_mass_Da": 28.1, "depth_of_the_Si_under_the_highest_atom_Å": 0.9, "bonds_to_the_rest_Å": {"Si–Ge": [2.37, 2.46], "Si–Si": [2.34]}, "Bader_charges_e": {"the_kicked_Si": 0.03, "mean_of_the_atoms_that_hold_it": {"Ge": -0.04, "Si": 0.08}}, "the_slab's_gap_on_these_k_points_eV": 0.58}, "frozen_removal_energy": {"about": "The energy to take the kicked atoms far away with every atom frozen, theirs and the slab's, as single points on the r²SCAN structure. The slab and the free atoms are each neutral, and each the lowest that a few starting spins led to. The other methods start from r²SCAN's electronic states, and only rVV10 has long-range dispersion. Nothing relaxes, so it's more than a desorption energy.", "eV": {"r²SCAN": 6.06, "r²SCAN+rVV10": 6.22, "PBEsol": 6.35, "RPBE": 5.38, "HSE06": 6.11}, "the_methods": "agree that it costs energy", "spread_eV": 0.97, "spread_%_of_r²SCAN's": 16.0, "moments_in_r²SCAN_μB": {"free Si": 2, "the slab that is left": 0.0}}, "trials_in_r²SCAN": [{"kick_eV": 6.368, "outcome": "the Si turned back", "after_fs": 205, "steps_calculated": 80, "highest_rise_Å": 4.01, "gained_by_changes_of_spin_state_eV": 0.08, "drift_of_the_total_energy_%_of_the_kick": 0.2}, {"kick_eV": 6.718, "outcome": "Si leaves", "after_fs": 164, "steps_calculated": 65, "highest_rise_Å": 4.6, "kinetic_energy_along_the_normal_eV": 0.15, "binding_that_remains_eV": 0.12, "spare_eV": 0.12, "gained_by_changes_of_spin_state_eV": 0.09, "drift_of_the_total_energy_%_of_the_kick": -1.4}, {"kick_eV": 8.783, "outcome": "Si leaves", "after_fs": 78, "steps_calculated": 49, "highest_rise_Å": 4.37, "kinetic_energy_along_the_normal_eV": 2.57, "binding_that_remains_eV": 0.14, "spare_eV": 2.43, "gained_by_changes_of_spin_state_eV": 0.27, "drift_of_the_total_energy_%_of_the_kick": 0.1}], "the_slowest_flight_that_left": {"about": "In r²SCAN, after the kick of 6.718 eV. The rise, the kinetic energy and the pull are along the normal, for the centre of mass of the kicked atoms with any ligands that hung on them, less any that have broken away. Their moment is that within the PAW spheres, which hold only part of it.", "columns": ["fs", "rise_Å", "kinetic_energy_eV", "the_cell's_potential_energy_eV", "pull_back_eV_per_Å", "moment_μB"], "rows": [[8.03, 0.54, 6.03, 0.68, 2.39, 0.0], [16.8, 1.07, 4.88, 1.7, 2.0, 0.23], [24.73, 1.51, 4.2, 2.21, 1.47, 0.03], [35.13, 2.04, 3.14, 3.23, 2.48, 0.04], [47.83, 2.55, 1.82, 4.59, 2.39, 0.02], [65.32, 3.07, 0.93, 5.45, 1.25, 0.46], [88.49, 3.57, 0.49, 5.88, 0.56, 0.52], [116.31, 4.02, 0.3, 6.01, 0.33, 0.55], [156.06, 4.52, 0.17, 6.01, 0.21, 0.56]], "hardest_pull_eV_per_Å": 2.72, "at_a_rise_of_Å": 0.71, "as_Si_comes_clear": {"angle_from_the_normal_deg": 32, "kinetic_energy_of_its_sideways_motion_eV": 0.06, "kinetic_energy_of_the_slab_eV": 0.44, "largest_move_of_an_atom_of_the_slab_Å": 0.34}}, "least_energy_of_a_particle_that_could_give_the_kick": {"about": "By the kinematics of one elastic head-on collision, from the r²SCAN threshold. They hold only for one direct hit from behind the atom, as by an electron that has crossed a thin foil, and aren't thresholds for a plasma's ions.", "an_ion_eV": {"He": 15.0, "Ne": 6.72, "Ar": 6.75, "Kr": 8.7, "Xe": 11.3}, "an_electron_keV": 77.8}, "tests_of_the_method": {"The frozen removal energy in r²SCAN on a Γ-centred 3×3 mesh": {"eV": 6.04, "difference_eV": -0.02, "difference_%": -0.3}}, "structure": {"about": "In Å, with atoms counted from 0.", "cell": [[11.067, 0.0, 0.0], [0.0, 11.067, 0.0], [0.0, 0.0, 23.5]], "symbols": ["Si", "Si", "Ge", "Si", "Ge", "Si", "Ge", "Ge", "Ge", "Si", "Ge", "Si", "Si", "Si", "Ge", "Ge", "Si", "Ge", "Ge", "Si", "Ge", "Si", "Si", "Ge", "Si", "Ge", "Si", "Ge", "Si", "Ge", "Ge", "Si", "Ge", "Si", "Si", "Ge", "Si", "Ge", "Ge", "Si", "Ge", "Si", "Si", "Ge", "Ge", "Ge", "Si", "Si", "Si", "Ge", "Si", "Ge", "Si", "Ge", "Si", "Ge", "H", "H", "H", "H", "H", "H", "H", "H", "H", "H", "H", "H", "H", "H", "H", "H"], "positions": [[8.3, 5.533, 2.959], [0.0, 8.3, 2.959], [8.3, 0.0, 2.959], [0.0, 2.767, 2.959], [2.767, 5.533, 2.959], [5.533, 8.3, 2.959], [2.767, 0.0, 2.959], [5.533, 2.767, 2.959], [9.683, 4.15, 4.343], [1.383, 6.917, 4.343], [9.683, 9.683, 4.343], [1.383, 1.383, 4.343], [4.15, 4.15, 4.343], [6.917, 6.917, 4.343], [4.15, 9.683, 4.343], [6.917, 1.383, 4.343], [0.046, 5.525, 5.701], [2.772, 8.252, 5.74], [0.008, 0.031, 5.764], [2.709, 2.831, 5.668], [5.546, 5.516, 5.723], [8.239, 8.325, 5.682], [5.539, 11.062, 5.717], [8.35, 2.715, 5.787], [1.349, 4.144, 7.134], [4.185, 6.901, 7.229], [1.42, 9.68, 7.05], [4.092, 1.407, 6.981], [6.957, 4.139, 7.059], [9.64, 6.915, 6.971], [6.889, 9.685, 7.175], [9.735, 1.38, 7.242], [2.728, 5.491, 8.624], [5.54, 8.308, 8.645], [2.763, 11.052, 8.359], [5.539, 2.772, 8.406], [8.274, 5.542, 8.354], [11.055, 8.318, 8.389], [8.348, 11.049, 8.654], [0.043, 2.764, 8.575], [4.063, 3.987, 10.046], [7.016, 6.879, 9.853], [4.064, 9.745, 9.845], [6.992, 1.523, 10.035], [9.617, 4.204, 9.869], [1.455, 7.081, 10.019], [9.643, 9.507, 9.99], [1.479, 1.324, 9.836], [6.188, 4.841, 10.642], [8.656, 7.818, 11.494], [4.861, 0.705, 10.642], [7.906, 3.323, 11.544], [10.392, 6.308, 10.661], [2.402, 8.883, 11.497], [0.643, 10.357, 10.606], [3.112, 2.185, 11.531], [7.483, 4.721, 2.046], [9.133, 6.326, 2.044], [0.831, 9.102, 2.049], [10.237, 7.505, 2.044], [7.467, 10.225, 2.018], [9.121, 0.841, 2.006], [10.257, 1.954, 2.036], [0.807, 3.582, 2.037], [3.584, 6.371, 2.0], [1.93, 4.685, 2.029], [6.342, 9.119, 2.042], [4.724, 7.488, 2.036], [1.928, 10.234, 2.017], [3.598, 0.842, 2.015], [6.372, 3.599, 2.017], [4.704, 1.916, 2.021]], "held_atoms": [0, 1, 2, 3, 4, 5, 6, 7, 8, 9, 10, 11, 12, 13, 14, 15, 56, 57, 58, 59, 60, 61, 62, 63, 64, 65, 66, 67, 68, 69, 70, 71], "kicked_atoms": [48], "direction_of_the_kick": [0, 0, 1], "moves_of_over_0.2_Å_by_the_end_of_the_trial_at_6.718_eV": {"Ge 29": [-0.1, -0.08, 0.16], "Si 36": [-0.07, -0.1, 0.21], "Ge 40": [0.27, 0.15, 0.14], "Si 48": [0.2, 0.31, 4.6], "Ge 51": [-0.25, 0.21, -0.05], "Ge 55": [0.08, 0.08, 0.18]}}, "run_times": ["r²SCAN relaxation in VASP (72 atoms): 270 s on 32 vCPUs (AMD EPYC).", "single point in VASP (r²SCAN), 7 runs (71 to 72 atoms): 48 to 438 s each on 32 vCPUs (AMD EPYC, Intel Xeon).", "single points of a free atom or molecule in VASP, in several spin states (r²SCAN) (1 atoms): 33 s on 16 vCPUs (AMD EPYC).", "a leg of a r²SCAN trajectory in VASP, 10 runs (72 atoms): 1,309 to 5,467 s each on 32 vCPUs (AMD EPYC, Intel Xeon).", "single points in VASP (r²SCAN, r²SCAN+rVV10, PBEsol, RPBE), 2 runs (71 to 72 atoms): 174 to 311 s each on 32 vCPUs (AMD EPYC).", "single points of a free atom or molecule in VASP, in several spin states (r²SCAN, r²SCAN+rVV10, PBEsol, RPBE) (1 atoms): 51 s on 16 vCPUs (AMD EPYC).", "r²SCAN single point in VASP, with Bader's charges by critic2 (72 atoms): 80 s on 32 vCPUs (AMD EPYC).", "single points in VASP (r²SCAN, HSE06), 2 runs (71 to 72 atoms): 819 to 1,230 s each on 32 vCPUs (AMD EPYC).", "single points of a free atom or molecule in VASP, in several spin states (r²SCAN, HSE06) (1 atoms): 46 s on 16 vCPUs (AMD EPYC)."]}